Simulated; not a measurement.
{"formula": "Ca2HfPt7P3", "space_group": "I-4m2", "property": "Bader charges", "method": {"name": "r²SCAN, with Bader's analysis of the density", "program": "our DFT code", "known_error": "In our tests on over 100 crystals, our DFT code's and VASP's mean charges of an element differed by 0.01 e in the median, and by about 0.3 e at most, in perchlorates, where our DFT code's match a calculation with all the electrons."}, "notes": ["Sites are numbered by element in the order of the structure's list, and are given only where an element's atoms differ by 0.05 e or more.", "A Bader charge is not an oxidation state: in a salt it's usually smaller, and in an alloy it also counts how the atoms share the space.", "Our own script averages the atoms' charges, and gives any maximum of the density on a bond between two like atoms of a non-metal or metalloid to those atoms.", "Electrons between the atoms, as in an electride, count as an atom's unless the density has a maximum there.", "The values leave out spin–orbit coupling."], "structure": {"cell": {"a": 4.053, "c": 27.217}, "sites": [["Ca", "4e", 0, 0, 0.1679], ["Hf", "2a", 0, 0, 0], ["Pt", "2b", 0, 0, 0.5], ["Pt", "4e", 0, 0, 0.2921], ["Pt", "4f", 0, 0.5, 0.0727], ["Pt", "4f", 0, 0.5, 0.5738], ["P", "2c", 0, 0.5, 0.25], ["P", "4e", 0, 0, 0.3763]], "relaxed_in": "r²SCAN", "starting_structure": "a calculated one, made by putting other elements into a structure from the Materials Project or the Crystallography Open Database and relaxing it with the learned potential PET-OMat"}, "values": {"mean_charges_e": {"Ca": 1.45, "Hf": 2.03, "Pt": -0.63, "P": -0.18}, "charges_of_unlike_sites_e": {"Pt1": -0.69, "Pt2": -0.77, "Pt3": -0.55, "Pt4": -0.54, "P1": -0.26, "P2": -0.14}, "mean_basin_volumes_Å3": {"Ca": 12.4, "Hf": 11.5, "Pt": 20.1, "P": 15.5}}, "ground_state": {"method": "r²SCAN", "program": "our DFT code", "energy_above_hull_meV_per_atom": 0, "magnetic_order": "none"}, "run_times": {"this_property": ["Our DFT code, r²SCAN single point with Bader charges (13 atoms, 400 k-points): 62 s on 4 vCPUs (AMD EPYC)."]}}